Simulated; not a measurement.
{"material": "amorphous SiO₂/largely crystalline HfO₂ with an oxide layer of 75% Pr and 25% Ba", "family": "dipole layers between amorphous silica and largely crystalline hafnia", "design": {"dopant": "Ba", "codopant": "Pr", "share": 75}, "added_cations_1e14_per_cm2": {"Ba": 1.81, "Pr": 5.44}, "method": "Learned potentials made this structure. NEP89 quenched the two films, and PET-MAD relaxed them, and then, with every mass set to 25 u, melted the middle of the stack at 5000 K, held it at 3200 K for 4.5 ps, cooled it to 1400 K in 9 ps and then to 100 K, and relaxed it. r²SCAN in our DFT code at 500 eV (PAW, Γ point, dipole correction) then relaxed it for up to 12 steps, towards 0.12 eV/Å. Atoms tagged 0 stayed where the potentials put them, and those tagged 2 moved as one body. The undoped stacks' and crystalline oxides' values were calculated beforehand in our DFT code, with the same PAW files. A threshold shift is the vacuum step of a blank, which is the same stack with a layer of HfO₂, less this stack's. The learned potential is poor for open 4f shells, so it melted La in place of Pr, and only the DFT relaxation tells the two apart. There Pr is trivalent, with its 4f electrons held in the core, so their levels are left out of the gap.", "check_against_measurements": "This method missed its check: for six elements, differences between mean shifts were 0.32 V off, where 0.25 was allowed and predicting no change gives 0.44. That supports a large change's direction, and not its size. The other quantities are unchecked. No measured shift was compared for Ba. No measured shift was compared for Pr.", "limits": "There is no silicon channel, gate metal or fixed charge, and the layer was put at the interface by hand. The potentials have no explicit long-range electrostatics. PET-MAD's energies favour large dipoles more than r²SCAN's do, so it probably exaggerates differences between layers. The slab's free faces can set its gap. The melt's height is fixed by an assumed volume for each oxide, which the added thickness mostly repeats.", "note": "This is one small glass. Its step scatters from glass to glass by 0.6 to 1.2 V, depending on the layer, so only the mean of many is a prediction. A state's shares are as our DFT code divides it among the atoms, and another division would give other shares.", "caution": "Some of these results are doubtful; see the notes after them.", "zero_of_the_shifts": "The blank only adds HfO₂ to HfO₂, which should shift nothing, yet its vacuum step lies 0.26 ± 0.05 V from that of the stack with no layer, for an unknown cause. So the zero of these shifts is unsure by about that much, and those from the blank were mostly more negative than the measured ones.", "threshold_shift_of_all_cells_V": {"mean": -0.905, "standard_error": 0.081, "cells": 128, "mean_from_the_stack_with_no_layer": -0.641}, "r2SCAN": {"vacuum_step_hafnia_less_silica_eV": -1.613, "slab_gap_eV": 3.546, "highest_filled_state_shares": {"Si": 0.05, "O": 0.95, "Hf": 0.0, "Pr": 0.0, "Ba": 0.0}, "lowest_empty_state_shares": {"Si": 0.0, "O": 0.4, "Hf": 0.56, "Pr": 0.04, "Ba": 0.0}, "threshold_shift_V": -0.17, "largest_force_left_eV_per_angstrom": 0.114, "dopants": {"Ba": {"effective_coordination_number": 4.8, "oxygen_bond_angstrom": 2.702, "share_of_its_oxygens_on_Si": 0.91, "share_of_its_oxygens_on_Hf": 0.27}, "Pr": {"effective_coordination_number": 5.59, "oxygen_bond_angstrom": 2.425, "share_of_its_oxygens_on_Si": 0.44, "share_of_its_oxygens_on_Hf": 0.75}}, "Si_O_Si_bridges": 37, "oxygens_on_one_Si": 22, "O_O_bonds": 0}, "structure_from_the_learned_potentials": {"cell_angstrom": [10.5, 10.5, 30.0], "elements": "Si Si Si O O Si O Si O O O O O Si O Si O Si O O O Si O O Si O O O O O Si Si Si O Si Si O Si O O O O Si O Si O O O O O Si Si O O O Si Si O O O Si O O Si O O O O O O O O O O Hf O Hf Hf Hf O O Hf O O O O O O Hf Hf O Hf Hf O O Hf Hf O O Hf Hf Hf O O O Hf O Hf O Hf Hf O O O O O Hf O O Hf O O O O O O O O O O Hf O O O O O Hf O O Hf O O O Hf O O O Pr O O O Pr O Pr O Ba Pr Ba O O Pr Pr O", "tags": "0111111110000101010111011111001000110011111001111100000000010000100101112111222211211221122121221212212121112212111211221111212112112221212222211111111111111111111", "positions_angstrom": [[6.223, 4.49, 6.74], [6.008, 4.212, 9.856], [8.404, 2.834, 10.89], [10.27, 10.275, 14.426], [1.504, 6.354, 14.305], [0.668, 5.796, 11.06], [0.9, 5.033, 9.609], [3.792, 2.854, 14.318], [1.789, 5.067, 12.01], [4.187, 0.811, 6.09], [7.568, 8.087, 6.192], [6.368, 3.982, 8.268], [7.666, 4.291, 5.992], [7.644, 6.292, 14.738], [9.73, 7.758, 7.673], [4.082, 8.119, 11.938], [4.166, 2.169, 8.284], [8.987, 0.275, 15.218], [9.373, 4.705, 7.927], [9.652, 0.53, 19.058], [4.173, 9.3, 13.027], [2.75, 6.787, 17.439], [4.89, 8.663, 6.545], [3.083, 8.49, 10.714], [8.569, 6.773, 11.994], [7.485, 4.093, 10.548], [7.81, 6.932, 10.577], [7.055, 10.2, 11.099], [3.679, 10.112, 8.383], [10.27, 10.38, 7.4], [7.417, 0.122, 9.588], [9.988, 9.17, 8.414], [6.169, 7.696, 7.0], [6.127, 0.39, 8.565], [6.302, 7.144, 10.069], [2.59, 5.67, 13.326], [9.416, 6.224, 5.643], [9.2, 7.764, 6.138], [9.918, 3.198, 10.32], [0.863, 7.364, 10.941], [5.468, 2.624, 14.32], [1.006, 10.024, 11.47], [1.512, 8.809, 10.56], [8.571, 9.499, 9.091], [10.389, 3.931, 8.939], [5.509, 7.95, 11.218], [8.17, 1.556, 9.858], [5.005, 3.284, 10.643], [7.576, 6.175, 13.131], [3.328, 1.803, 13.195], [9.216, 4.729, 6.297], [3.746, 9.859, 6.763], [6.428, 7.874, 8.624], [5.076, 3.48, 6.135], [2.205, 9.547, 6.223], [0.645, 10.102, 6.067], [0.906, 2.618, 6.398], [0.977, 9.071, 9.034], [0.717, 1.18, 5.595], [5.507, 5.758, 9.912], [3.995, 2.358, 6.664], [5.842, 6.102, 6.702], [2.51, 2.918, 6.272], [4.596, 0.791, 9.046], [4.281, 0.749, 10.591], [0.59, 2.769, 8.018], [10.373, 3.712, 5.721], [8.297, 2.427, 12.456], [10.183, 8.895, 5.372], [9.118, 8.175, 12.5], [8.47, 10.009, 16.539], [4.151, 7.441, 16.984], [9.781, 4.63, 22.806], [8.44, 8.294, 20.191], [0.397, 6.273, 15.992], [3.164, 2.451, 15.772], [1.032, 0.495, 23.099], [6.281, 8.404, 24.196], [2.777, 3.157, 24.198], [6.281, 9.878, 22.807], [10.271, 4.436, 16.246], [9.764, 2.277, 20.384], [6.281, 1.905, 22.613], [1.084, 3.083, 20.299], [2.202, 5.37, 16.84], [4.529, 1.86, 24.571], [1.031, 1.866, 24.571], [2.839, 6.597, 19.065], [6.257, 10.287, 20.238], [9.781, 3.159, 24.198], [2.782, 9.88, 22.812], [9.893, 6.657, 20.269], [6.278, 3.156, 24.198], [9.052, 6.75, 15.401], [1.031, 7.114, 24.572], [9.784, 8.408, 24.2], [6.396, 6.714, 20.16], [2.781, 1.908, 22.613], [6.755, 7.073, 18.235], [4.531, 0.494, 23.098], [4.529, 5.742, 23.092], [5.9, 8.387, 16.872], [6.284, 7.154, 22.609], [4.417, 0.392, 20.975], [8.027, 1.861, 24.569], [9.779, 9.692, 20.519], [6.314, 4.744, 19.383], [2.757, 1.834, 20.347], [8.032, 7.111, 24.565], [1.03, 5.747, 23.095], [6.253, 3.277, 20.692], [1.027, 4.308, 24.625], [9.172, 2.865, 18.471], [1.098, 5.689, 20.98], [4.522, 5.95, 20.979], [4.53, 4.302, 24.619], [7.448, 2.701, 14.739], [9.881, 6.071, 18.417], [9.787, 1.91, 22.615], [2.782, 8.406, 24.198], [4.178, 3.265, 20.928], [6.346, 1.755, 19.397], [8.096, 5.91, 20.976], [5.332, 8.502, 20.164], [8.029, 4.303, 24.621], [8.206, 3.253, 20.986], [9.783, 9.88, 22.811], [6.584, 10.109, 18.256], [6.865, 2.379, 16.671], [6.28, 4.627, 22.806], [2.892, 4.882, 20.272], [8.072, 0.378, 21.047], [4.532, 7.109, 24.565], [2.78, 7.157, 22.611], [9.792, 7.16, 22.612], [0.989, 0.52, 21.01], [8.03, 5.742, 23.094], [0.655, 8.299, 20.227], [2.778, 4.63, 22.81], [8.031, 0.492, 23.098], [4.533, 9.55, 24.623], [8.03, 9.552, 24.624], [1.033, 9.556, 24.628], [8.134, 1.125, 17.747], [7.699, 0.586, 14.203], [3.002, 3.528, 18.79], [6.54, 7.308, 15.344], [9.336, 10.316, 12.21], [3.611, 6.782, 12.755], [1.547, 7.777, 16.9], [9.166, 1.813, 15.845], [1.273, 3.189, 17.252], [4.843, 9.992, 16.158], [5.446, 0.663, 12.546], [7.458, 4.695, 15.214], [2.588, 2.688, 10.846], [2.99, 8.578, 20.512], [2.444, 9.575, 14.923], [2.927, 0.762, 18.715], [3.394, 4.398, 13.938], [8.077, 4.854, 17.656], [4.696, 1.414, 17.332], [9.719, 5.622, 11.74]]}, "structure_after_r2SCAN": {"cell_angstrom": [10.5, 10.5, 30.0], "elements": "Si Si Si O O Si O Si O O O O O Si O Si O Si O O O Si O O Si O O O O O Si Si Si O Si Si O Si O O O O Si O Si O O O O O Si Si O O O Si Si O O O Si O O Si O O O O O O O O O O Hf O Hf Hf Hf O O Hf O O O O O O Hf Hf O Hf Hf O O Hf Hf O O Hf Hf Hf O O O Hf O Hf O Hf Hf O O O O O Hf O O Hf O O O O O O O O O O Hf O O O O O Hf O O Hf O O O Hf O O O Pr O O O Pr O Pr O Ba Pr Ba O O Pr Pr O", "tags": "0111111110000101010111011111001000110011111001111100000000010000100101112111222211211221122121221212212121112212111211221111212112112221212222211111111111111111111", "positions_angstrom": [[6.223, 4.49, 6.74], [5.98, 4.212, 9.846], [8.406, 2.858, 10.882], [10.222, 10.218, 14.25], [1.657, 6.39, 14.265], [0.744, 5.753, 11.015], [0.961, 4.992, 9.57], [3.819, 2.792, 14.252], [1.798, 4.988, 12.001], [4.187, 0.811, 6.09], [7.568, 8.087, 6.192], [6.368, 3.982, 8.268], [7.666, 4.291, 5.992], [7.754, 6.298, 14.551], [9.73, 7.758, 7.673], [4.126, 8.022, 11.85], [4.166, 2.169, 8.284], [8.923, 0.217, 15.014], [9.373, 4.705, 7.927], [9.885, 0.558, 18.707], [4.134, 9.167, 12.978], [2.976, 6.874, 17.272], [4.89, 8.663, 6.545], [3.158, 8.444, 10.617], [8.642, 6.738, 11.844], [7.456, 4.083, 10.545], [7.878, 6.883, 10.437], [7.064, 10.185, 11.096], [3.679, 10.112, 8.383], [10.27, 10.38, 7.4], [7.402, 0.117, 9.586], [9.988, 9.17, 8.414], [6.169, 7.696, 7.0], [6.127, 0.39, 8.565], [6.342, 7.118, 10.04], [2.656, 5.62, 13.264], [9.416, 6.224, 5.643], [9.2, 7.764, 6.138], [9.913, 3.198, 10.31], [0.973, 7.313, 10.915], [5.492, 2.557, 14.236], [1.087, 9.966, 11.478], [1.579, 8.773, 10.529], [8.571, 9.499, 9.091], [10.389, 3.931, 8.939], [5.601, 7.937, 11.214], [8.182, 1.536, 9.909], [4.954, 3.309, 10.619], [7.641, 6.134, 12.961], [3.325, 1.703, 13.182], [9.216, 4.729, 6.297], [3.746, 9.859, 6.763], [6.428, 7.874, 8.624], [5.076, 3.48, 6.135], [2.205, 9.547, 6.223], [0.645, 10.102, 6.067], [0.906, 2.618, 6.398], [0.977, 9.071, 9.034], [0.717, 1.18, 5.595], [5.504, 5.764, 9.896], [3.995, 2.358, 6.664], [5.842, 6.102, 6.702], [2.51, 2.918, 6.272], [4.596, 0.791, 9.046], [4.331, 0.736, 10.598], [0.59, 2.769, 8.018], [10.373, 3.712, 5.721], [8.347, 2.528, 12.473], [10.183, 8.895, 5.372], [9.201, 8.127, 12.355], [8.384, 9.969, 16.331], [4.374, 7.475, 16.74], [10.121, 4.658, 22.516], [8.692, 8.394, 19.946], [0.51, 6.297, 15.975], [3.204, 2.416, 15.727], [1.372, 0.523, 22.809], [6.621, 8.431, 23.906], [3.117, 3.184, 23.908], [6.621, 9.905, 22.517], [10.444, 4.435, 16.045], [9.861, 2.3, 20.113], [6.621, 1.932, 22.323], [1.232, 2.95, 19.863], [2.344, 5.426, 16.831], [4.869, 1.888, 24.281], [1.371, 1.893, 24.281], [3.188, 6.765, 18.901], [6.568, 10.284, 20.032], [10.121, 3.186, 23.908], [3.122, 9.908, 22.522], [10.209, 6.686, 19.981], [6.618, 3.183, 23.908], [9.158, 6.689, 15.272], [1.371, 7.141, 24.282], [10.124, 8.435, 23.91], [6.696, 6.781, 19.887], [3.121, 1.935, 22.323], [6.997, 7.138, 17.956], [4.871, 0.521, 22.808], [4.869, 5.769, 22.802], [6.101, 8.484, 16.603], [6.624, 7.181, 22.319], [4.778, 0.472, 20.72], [8.367, 1.888, 24.279], [10.094, 9.742, 20.185], [6.626, 4.775, 19.114], [3.023, 1.912, 20.102], [8.372, 7.138, 24.275], [1.37, 5.774, 22.805], [6.518, 3.334, 20.438], [1.367, 4.335, 24.335], [9.297, 2.929, 18.234], [1.384, 5.65, 20.663], [4.92, 5.916, 20.715], [4.869, 4.329, 24.329], [7.506, 2.72, 14.521], [10.128, 6.164, 18.098], [10.127, 1.937, 22.325], [3.122, 8.433, 23.908], [4.478, 3.311, 20.695], [6.718, 1.788, 19.168], [8.421, 5.984, 20.676], [5.594, 8.538, 19.981], [8.369, 4.33, 24.331], [8.46, 3.377, 20.84], [10.123, 9.908, 22.521], [6.636, 10.156, 18.042], [6.958, 2.451, 16.517], [6.62, 4.655, 22.516], [3.259, 5.007, 19.999], [8.448, 0.506, 20.76], [4.872, 7.136, 24.275], [3.12, 7.184, 22.321], [10.132, 7.187, 22.322], [1.398, 0.42, 20.729], [8.37, 5.77, 22.804], [0.925, 8.315, 19.891], [3.118, 4.657, 22.52], [8.371, 0.519, 22.808], [4.873, 9.578, 24.333], [8.37, 9.58, 24.334], [1.373, 9.583, 24.338], [8.231, 1.195, 17.539], [7.664, 0.536, 13.986], [3.299, 3.506, 18.615], [6.688, 7.378, 15.083], [9.349, 10.274, 12.06], [3.709, 6.635, 12.588], [1.763, 7.86, 16.769], [9.162, 1.76, 15.614], [1.404, 3.233, 17.204], [5.013, 10.047, 15.844], [5.434, 0.489, 12.612], [7.516, 4.705, 15.035], [2.578, 2.605, 10.838], [3.212, 8.964, 20.094], [2.345, 9.57, 14.703], [3.247, 0.581, 18.639], [3.435, 4.334, 13.89], [8.237, 4.913, 17.359], [4.878, 1.398, 17.106], [9.774, 5.577, 11.628]]}, "notes_on_the_results": {"known_limit": "Where our DFT code holds a lanthanide's 4f shell in the core, it uses pslibrary's PAW files with an added f projector. That projector was set by agreement with VASP, so a repeat in VASP isn't wholly independent. "}, "run_times": ["melt and quench of 2 cells with the learned potential PET-MAD, 64 runs (163 atoms): 4,009 to 5,451 s each on 4 vCPUs (AMD EPYC).", "r²SCAN relaxation in our DFT code, 128 runs (163 atoms): 138 to 1,197 s each on 16 vCPUs (AMD EPYC, Intel Xeon).", "HSE06 single point in our DFT code, 4 runs (163 atoms): 580 to 788 s each on 16 vCPUs (AMD EPYC)."]}